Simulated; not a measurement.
{"formula": "Ba2MgAs2", "space_group": "Cmc2_1", "property": "effective masses", "method": {"name": "r²SCAN+rVV10 without spin–orbit coupling or phonons, as the bare bands' conductivity masses, averaged over each edge's carriers at 300 K", "program": "The DFT code and BoltzTraP2 26.3.1", "known_error": "In our tests against HSE06 with spin–orbit coupling, r²SCAN's mean masses were 8% off for the electrons of 12 semiconductors and 13% off for the holes of nine, which were mostly too light."}, "notes": ["A carrier's mass is the harmonic mean over directions.", "The distance to the next band is the least at one k-point, among the states within 0.1 eV of the edge.", "Coordinates of k are in the reciprocal axes of the conventional cell.", "The remaining notes are on the crystal's structure and ground state.", "The gap in r²SCAN+rVV10 is typically 20 to 30% too narrow, by our tests."], "values": {"electron_mass_mₑ": 0.45, "electron_masses_by_direction_mₑ": {"along a": 0.24, "along c": 0.72, "along b": 0.99}, "electron_density_of_states_mass_mₑ": 0.53, "effective_density_of_conduction_states_at_300_K_per_cm3": 9.8e+18, "conduction_bottom_at": "zone-boundary point k = (0, 1, 0)", "distance_to_the_next_conduction_band_eV": 0.53, "hole_mass_mₑ": 0.7, "hole_masses_by_direction_mₑ": {"along a": 0.36, "along b": 1.2, "along c": 1.4}, "hole_density_of_states_mass_mₑ": 0.75, "effective_density_of_valence_states_at_300_K_per_cm3": 1.6e+19, "valence_top_at": "Γ", "distance_to_the_next_valence_band_eV": 0.12}, "structure": {"cell": {"a": 4.58, "b": 17.3, "c": 8.138}, "sites": [["Ba", "4a", 0, 0.0422, 0], ["Ba", "4a", 0, 0.2037, 0.3275], ["Mg", "4a", 0, 0.4072, 0.1411], ["As", "4a", 0, 0.168, 0.7135], ["As", "4a", 0, 0.4437, 0.8031]], "relaxed_in": "r²SCAN+rVV10", "starting_structure": "a calculated one from the Open Quantum Materials Database"}, "ground_state": {"method": "r²SCAN+rVV10", "program": "dft", "energy_above_hull_meV_per_atom": 0, "magnetic_order": "none"}, "run_times": {"this_property": ["r²SCAN+rVV10 single point with band energies (10 atoms, 36 k-points, bands at 40 k-points): 26 s on 4 vCPUs (AMD EPYC).", "r²SCAN+rVV10 single point with band energies, 5 runs (10 atoms, 36 k-points): from 20 s (bands at 144 k-points) to 35 s (bands at 320 k-points) on 16 vCPUs, summing to 2.2 min.", "BoltzTraP2, band interpolation and Boltzmann transport (10 atoms, 5 bands, 476 irreducible k-points): 13 s on 4 vCPUs (AMD EPYC).", "Together these used 37 vCPU-minutes."]}}